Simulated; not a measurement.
{"formula": "Sr8Rh3NbO16", "space_group": "I-42m", "property": "magnetic moments under pressure", "method": {"name": "r²SCAN, from cells of slightly less and more volume with the shape and atoms relaxed, at 0 K", "program": "dft", "known_error": "In our tests of r²SCAN on three strongly magnetic metals, the net moment's fall with pressure was within 12% of the measured one in two of them, but three times too small in YFe₂, and in 29 crystals whose d ln m/d ln V was 1 or more, another meta-GGA found no magnetic order in half, and typically differed by a factor of two in the rest."}, "notes": ["The remaining notes are on the crystal's structure and ground state.", "Without a U, r²SCAN can turn an insulating oxide or halide with moments into a metal.", "r²SCAN can give a metal moments that are too large, or that the real one lacks, and can choose the wrong order."], "caution": "The crystal's structure or ground state is in some doubt; see the notes after the results.", "structure": {"cell": {"a": 5.513, "c": 25.577}, "sites": [["Sr", "4e", 0, 0, 0.1766], ["Sr", "4e", 0, 0, 0.3221], ["Sr", "8h", 0, 0.5, 0.0746], ["Rh", "2a", 0, 0, 0], ["Rh", "4d", 0, 0.5, 0.25], ["Nb", "2b", 0, 0, 0.5], ["O", "4e", 0, 0, 0.0814], ["O", "4e", 0, 0, 0.4203], ["O", "8h", 0, 0.5, 0.1695], ["O", "8i", 0.2091, 0.2091, 0.2498], ["O", "8i", 0.248, 0.248, 0.5]], "relaxed_in": "r²SCAN", "starting_structure": "a guess, made by putting other elements into another crystal's structure, and relaxing or resizing it with learned potentials"}, "values": {"log_moment_slope_with_log_volume": 0.29, "hydrostatic_bulk_modulus_GPa": 138}, "ground_state": {"method": "r²SCAN", "program": "dft", "energy_above_hull_meV_per_atom": 2, "magnetic_order": "ferromagnetic", "kind_of_order_is_decided_in_this_method": false}, "notes_on_the_results": {"notes": ["With 2% less and more volume (steps of 0.02 in ln V), and the shape and atoms relaxed, in the same magnetic order, the pressure changes by +2.89 and −2.62 GPa, which is a bulk modulus of 138 GPa. Each 1% of volume changes a by 0.32% and c by 0.37%.", "The integral of the spin density's size, which is 0.08 μB per atom, changes by −0.56% when squeezed and by +0.61% when stretched, so d ln m/d ln V is 0.29. The net moment changes by −0.007 and +0.005 μB per formula unit.", "The remaining notes are on the crystal's structure and ground state.", "The crystal's relaxation began in space group I-4 with 28 atoms in the primitive cell, and ended within 0.03 Å of the higher symmetry of space group I-42m.", "The magnetic order is undecided, since the lowest states are too close to rank with confidence.", "The Rh ions lie on a symmetry axis and, by a rough count from the net moment, may have their d level partly filled. Uniform strains that split it led to no clearly lower state, but no run started from a Jahn–Teller distortion that alternates from ion to ion. So r²SCAN could have missed a gap that needs such a distortion, or an order of the orbitals or charges.", "The ground state leaves out spin–orbit coupling, which is strong on Rh, and can change or remove the moments, and with them the order and any gap."]}, "run_times": {"this_property": ["r²SCAN relaxation in a fixed cell, 5 runs (28 atoms, 243 k-points, spin-polarised): from 83 s (2 steps) to 2.8 min (5 steps) on 16 vCPUs (AMD EPYC), summing to 11 min."]}}